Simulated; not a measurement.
{"material": "amorphous Hf₄₆Zr₃₆Al₁₈ oxynitride with 13% N", "family": "amorphous high-κ oxides", "design": {"base": "Hf", "second": "Zr", "second_percent": 36, "third": "Al", "third_percent": 18, "fourth": null, "fourth_percent": 0, "nitrogen": 13}, "nominal_atomic_percent": {"Al": 6.44, "Hf": 16.47, "N": 8.35, "O": 55.86, "Zr": 12.89}, "method": "One cell of this glass, which learned potentials quenched from the melt and DFT then relaxed. One cell's values scatter about the glass's. Springs kept the hot anions from pairing. So fast a quench leaves more disorder than a real glass has, and the composition may really crystallise or unmix. VASP then calculated the cells in r²SCAN+rVV10 at one k-point, without spin. A cell counts as relaxed if no force is over 0.15 eV/Å. A learned potential proposes how the ions follow a strain or a field, and directions in which it slides are pinned. That can leave one cell's modulus a fifth too high. The moduli are Voigt's averages, an upper bound. Neighbours are counted within 1.32 times the cation's usual distance to its three nearest anions, and their means are over the cations. The mean bond length averages each kind of bond's median. The formation energy is from the elements' crystals and molecules, whose runs had their own cutoff and k-meshes, with no correction. The electrons' responses are plain r²SCAN's. The spectrum is of independent electrons on a finer mesh, with the empty bands raised by HSE06's shift. Tauc's line is fitted where α is 30,000 to 200,000 per cm, and no gap is given where it ends well below the cells' lowest transitions. The index is at 633 nm, from ε∞ in a finite field, with that spectrum's dispersion.", "check_against_measurements": {"summary": "Against measurements on dense films and bulk glasses of oxides and oxynitrides, this method's mean error, and its root-mean-square error in a change, were: density 1% low and 5% (45 cases); Young's modulus 18% low and 21% (29 cases); index 1% high and 3% (34 cases); dielectric constant κ 3% low and 37% (76 cases); Tauc gap 13% low and 23% (31 cases, and 1 with no value). Over amorphous materials of all sorts, they were 1% high and 2% for 50 bond lengths, and 1% high and 13% for 53 coordination numbers. No formation energy or thermal conductivity was compared.", "properties": {"density": {"bar": "met", "least_change_taken_as_resolved": "12%"}, "Young's modulus": {"bar": "missed, with an error in a change of 21% (23% among films), against a bar of 11% and 64% for predicting no change", "least_change_taken_as_resolved": "26%"}, "refractive index": {"bar": "missed, with an error in a change of 4.1% among films, against a bar of 3.5% and 19% for predicting no change", "least_change_taken_as_resolved": "7%"}, "dielectric constant κ": {"bar": "missed, with an error in a change of 37% (45% among films), against a bar of 15% and 90% for predicting no change", "least_change_taken_as_resolved": "57%"}, "Tauc gap": {"bar": "missed, with an error in a change of 23%, against a bar of 9% and 39% for predicting no change", "least_change_taken_as_resolved": "26%"}, "mean bond length": {"bar": "missed, with an error in a change of 2.7% among films, against a bar of 2% and 22% for predicting no change", "least_change_taken_as_resolved": "4%"}, "mean coordination number": {"bar": "missed, with an error in a change of 13% (15% among films), against a bar of 10% and 69% for predicting no change", "least_change_taken_as_resolved": "17%"}}}, "known_limit": "In the comparison with measurements, five of nine films with much La or Zr had a calculated κ of 1.6 to 1.8 times the measured one, though two of LaLuO₃ had a third too little. So a rise in κ that comes from adding either may not be real.", "atoms_in_the_cell": {"Al": 7, "Hf": 17, "N": 9, "O": 57, "Zr": 13}, "density_g_per_cm3": 7.098, "youngs_modulus_gpa": 150.413, "mean_coordination": 5.946, "mean_bond_length_angstrom": 2.082, "formation_energy_ev_per_atom": -3.299, "static_dielectric_constant": 21.022, "refractive_index": 2.164, "tauc_gap_ev": 4.029, "bulk_modulus_gpa": 134.368, "shear_modulus_gpa": 57.26, "electronic_dielectric_constant": 4.499, "hse06_gap_between_levels_at_gamma_ev": 4.105, "failures": [], "structure_from_the_learned_potential": {"cubic_cell_side_angstrom": 10.859, "positions_angstrom": {"Al": [[5.508, 5.92, 3.568], [8.606, 6.739, 5.125], [6.733, 0.492, 1.02], [0.705, 1.122, 0.328], [10.486, 4.28, 3.856], [5.06, 10.59, 8.624], [4.987, 3.063, 4.668]], "Hf": [[3.816, 10.231, 0.256], [2.215, 3.609, 1.359], [0.173, 2.443, 8.66], [0.049, 7.801, 3.319], [8.784, 2.772, 0.913], [0.511, 5.585, 6.97], [1.158, 10.79, 3.028], [8.976, 0.594, 3.032], [5.503, 4.782, 0.054], [1.621, 8.552, 6.004], [3.428, 8.003, 2.613], [10.014, 10.539, 6.01], [7.06, 9.112, 3.887], [6.321, 0.606, 5.903], [3.258, 2.693, 9.422], [8.697, 4.833, 9.07], [8.193, 5.981, 2.316]], "N": [[10.183, 1.398, 1.534], [10.414, 9.612, 2.412], [1.205, 10.445, 6.934], [10.164, 3.993, 7.574], [7.479, 4.432, 7.52], [7.603, 10.064, 2.069], [8.065, 10.785, 4.926], [2.02, 2.359, 7.861], [1.437, 2.666, 10.485]], "O": [[2.272, 5.544, 8.024], [10.631, 0.547, 9.566], [10.565, 8.61, 10.184], [1.983, 5.25, 0.313], [1.21, 4.319, 2.986], [8.188, 9.286, 9.976], [5.073, 4.828, 4.912], [3.601, 3.108, 5.821], [4.061, 3.474, 0.509], [9.969, 6.978, 1.473], [9.965, 5.995, 4.076], [7.781, 6.817, 9.148], [5.415, 7.749, 3.636], [10.357, 6.061, 9.367], [1.753, 10.534, 0.04], [7.426, 4.328, 10.708], [1.862, 8.886, 3.965], [0.734, 7.863, 7.725], [5.033, 6.267, 7.224], [7.392, 7.917, 5.709], [2.547, 0.686, 4.431], [9.214, 9.627, 7.645], [6.408, 2.707, 5.908], [3.444, 8.198, 6.781], [7.453, 7.427, 0.953], [3.15, 10.116, 2.277], [4.974, 6.494, 9.975], [3.716, 3.242, 3.218], [5.539, 9.741, 5.192], [10.695, 0.678, 4.355], [8.592, 7.844, 3.424], [9.567, 3.174, 9.956], [9.299, 3.191, 4.575], [1.976, 1.522, 1.933], [9.41, 1.388, 7.334], [4.444, 8.377, 0.906], [6.764, 0.431, 7.927], [7.357, 5.758, 4.144], [7.719, 1.227, 10.58], [5.812, 10.1, 10.366], [5.018, 0.743, 1.348], [10.492, 8.727, 5.2], [3.617, 6.057, 3.224], [4.454, 0.437, 7.02], [9.495, 6.577, 6.725], [5.333, 1.375, 4.215], [0.837, 4.231, 5.407], [7.508, 1.82, 2.189], [3.44, 9.576, 9.089], [4.864, 3.916, 8.948], [2.121, 7.759, 9.952], [1.589, 7.465, 1.931], [5.756, 8.808, 8.22], [6.097, 5.34, 1.957], [4.174, 1.007, 9.669], [9.324, 4.321, 2.131], [1.653, 6.544, 5.363]], "Zr": [[9.062, 8.852, 1.012], [3.411, 7.027, 8.55], [8.482, 0.248, 8.998], [3.857, 1.192, 2.903], [5.521, 8.066, 6.424], [1.29, 9.618, 9.073], [0.763, 6.724, 0.108], [6.336, 8.098, 10.244], [2.616, 4.719, 4.558], [8.668, 3.119, 6.408], [9.409, 7.819, 8.517], [5.569, 4.339, 7.107], [2.683, 1.127, 6.427]]}}, "structure_relaxed_by_dft": {"cubic_cell_side_angstrom": 10.842, "positions_angstrom": {"Al": [[5.488, 5.91, 3.563], [8.589, 6.735, 5.122], [6.723, 0.525, 1.038], [0.712, 1.125, 0.331], [10.459, 4.257, 3.83], [5.049, 10.552, 8.602], [4.991, 3.061, 4.651]], "Hf": [[3.81, 10.201, 0.259], [2.218, 3.601, 1.359], [0.188, 2.423, 8.63], [0.056, 7.761, 3.328], [8.77, 2.782, 0.891], [0.517, 5.599, 6.969], [1.153, 10.774, 3.02], [8.958, 0.647, 3.059], [5.508, 4.766, 0.047], [1.614, 8.552, 5.991], [3.419, 7.992, 2.622], [9.975, 10.519, 6.0], [7.049, 9.104, 3.87], [6.298, 0.605, 5.898], [3.274, 2.693, 9.419], [8.7, 4.827, 9.044], [8.177, 5.964, 2.311]], "N": [[10.168, 1.387, 1.529], [10.408, 9.582, 2.424], [1.19, 10.441, 6.929], [10.144, 3.98, 7.545], [7.475, 4.42, 7.5], [7.595, 10.079, 2.072], [8.05, 10.758, 4.93], [2.041, 2.379, 7.851], [1.438, 2.663, 10.456]], "O": [[2.293, 5.589, 7.988], [10.617, 0.528, 9.547], [10.548, 8.585, 10.178], [1.974, 5.223, 0.29], [1.204, 4.303, 2.979], [8.175, 9.279, 9.968], [5.054, 4.823, 4.91], [3.604, 3.091, 5.805], [4.064, 3.473, 0.522], [9.951, 6.957, 1.484], [9.922, 5.965, 4.069], [7.776, 6.795, 9.147], [5.388, 7.734, 3.658], [10.37, 6.045, 9.324], [1.752, 10.518, 0.055], [7.451, 4.344, 10.715], [1.865, 8.876, 3.953], [0.725, 7.869, 7.712], [5.052, 6.263, 7.231], [7.395, 7.928, 5.695], [2.544, 0.676, 4.422], [9.199, 9.614, 7.642], [6.405, 2.701, 5.895], [3.439, 8.173, 6.73], [7.434, 7.422, 0.972], [3.151, 10.102, 2.276], [4.972, 6.478, 9.976], [3.707, 3.238, 3.217], [5.525, 9.735, 5.163], [10.681, 0.677, 4.359], [8.58, 7.836, 3.404], [9.555, 3.144, 9.917], [9.294, 3.112, 4.512], [1.971, 1.53, 1.921], [9.385, 1.383, 7.316], [4.441, 8.355, 0.915], [6.741, 0.413, 7.919], [7.33, 5.761, 4.144], [7.675, 1.248, 10.56], [5.792, 10.076, 10.334], [5.008, 0.741, 1.332], [10.467, 8.71, 5.194], [3.599, 6.039, 3.225], [4.435, 0.412, 7.003], [9.473, 6.559, 6.722], [5.334, 1.375, 4.199], [0.821, 4.222, 5.397], [7.498, 1.854, 2.186], [3.421, 9.538, 9.062], [4.893, 3.9, 8.955], [2.114, 7.754, 9.955], [1.595, 7.422, 1.939], [5.713, 8.768, 8.202], [6.073, 5.336, 1.954], [4.156, 0.988, 9.643], [9.333, 4.312, 2.123], [1.593, 6.55, 5.331]], "Zr": [[9.052, 8.846, 1.042], [3.433, 7.08, 8.554], [8.459, 0.256, 8.994], [3.85, 1.186, 2.899], [5.508, 8.043, 6.383], [1.262, 9.614, 9.072], [0.761, 6.712, 0.118], [6.331, 8.084, 10.238], [2.603, 4.696, 4.551], [8.67, 3.113, 6.373], [9.392, 7.814, 8.516], [5.559, 4.341, 7.098], [2.679, 1.132, 6.413]]}}, "run_times": ["melt and quench on the learned potential PET-MAD-S 1.6 (with VASP's single points, to correct its pressure), 6 runs (98 to 103 atoms): 7,295 to 9,709 s each on 4 vCPUs (AMD EPYC).", "r²SCAN+rVV10 relaxation in VASP, 6 runs (98 to 103 atoms): 316 to 847 s each on 16 vCPUs (AMD EPYC, Intel Xeon).", "r²SCAN response to a field in VASP, 4 runs (98 to 103 atoms): 1,015 to 2,527 s each on 16 vCPUs (AMD EPYC, Intel Xeon).", "r²SCAN+rVV10 force constants in VASP, 4 runs (98 to 103 atoms): 490 to 752 s each on 16 vCPUs (AMD EPYC, Intel Xeon).", "r²SCAN+rVV10 elastic constants in VASP, 6 runs (98 to 103 atoms): 912 to 1,348 s each on 16 vCPUs (AMD EPYC).", "HSE06 levels in VASP, 4 runs (98 to 103 atoms): 199 to 376 s each on 16 vCPUs (AMD EPYC, Intel Xeon).", "r²SCAN optical spectrum in VASP, 4 runs (98 to 103 atoms): 520 to 826 s each on 16 vCPUs (AMD EPYC)."]}